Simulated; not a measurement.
{"material": "PdCu on β-Ga₂O₃(100)", "family": "contacts to zinc oxide and gallium oxide", "design": {"semiconductor": "beta-Ga2O3", "face": "(100)", "contact": "PdCu"}, "name": "PdCu on β-Ga₂O₃(100)", "semiconductor": "beta-Ga2O3", "semiconductor_face": "(100)", "contact": "PdCu", "contact_structure": "relaxed from COD 9008813", "contact_space_group": "Pm-3m", "spin": "none, so any magnetic order is left out", "terminating_element": null, "segregated_element": null, "method": "Periodic cells of alternating semiconductor and contact, each with two interfaces and its own orientation of the contact, which takes the strain. The learned potential PET-MAD chose each cell's endings and arrangement. The DFT code then relaxed all but the semiconductor's middle in r²SCAN (PAW, 480 eV). A barrier joins r²SCAN's Fermi level to the bulk's HSE06 band edges through the electrostatic potential in that middle. It and the interface energy are means of the cell's two interfaces. The interface energy is against the bulk semiconductor and the strained contact, whose strain energy is the learned potential's, at the chemical potentials given, which are in the middle of any range that is left free, and against the pure element for any added atoms. That with no reservoir has each cell at the potentials that favour it least, of those that the two crystals allow. A relaxation has settled once its forces are under 0.12 eV/Å and the next step promises under 0.03 eV, or once they are under 0.35 eV/Å and two steps have gained under 0.03 eV.", "check_against_measurements": {"summary": "This method failed its comparison with measurements on such contacts. Against published electron barriers of 28 contacts on ZnO and β-Ga₂O₃, it was 0.57 eV off (root mean square), and 0.28 eV too low on average. The difference between two contacts was 0.75 eV off, which is worse than the 0.25 eV of predicting none, as it makes barriers vary with the metal far more than measured ones do. Compounds and interface energies are unchecked. That comparison came before the search was made to favour stoichiometric faces, and a rerun of most of its cases was still worse than predicting none. The calculated gaps of ZnO and β-Ga₂O₃ are only 2.50 and 4.19 eV, against a measured 3.35 (as quoted in Allen's thesis, University of Canterbury, 2008) and 4.88 (as quoted by Mock et al., Physical Review B 96, 245205, 2017), so hole barriers are probably too low. So these values are this method's, and aren't known to be a real contact's.", "properties": {}}, "notes": ["with one cell, the barrier is that of the arrangement found, and another search could give a different one", "every interface is clean and at 0 K; the search lets the outer 3 to 4 Å of each crystal mix, which for a reactive metal can take up most or all of the contact, as that may be only 11 Å thick", "the search is short and can miss the lowest arrangement, and the barriers have no image lowering or band bending", "the k-mesh is shifted to leave out the zone's centre, so states at a band's very edge aren't sampled; a negative barrier means that the Fermi level lies in the band, and its size is rough", "in choosing the cells, any more or less O than a stoichiometric face has was priced at whichever end of the semiconductor's range of chemical potentials favours it least"], "caution": "Some of these results are doubtful; see the notes after them.", "electron_barrier_eV": 0.53, "hole_barrier_eV": 3.66, "hse06_band_gap_eV": 4.19, "interface_energy_J_per_m2": 1.92, "interface_energy_with_no_reservoir_J_per_m2": 2.03, "values_are": "means over the cells", "cells_without_a_result": 0, "barrier_standard_error_eV": 0.27, "barrier_standard_error_is": "from the 0.27 eV by which such a contact's cells usually scatter", "chemical_potentials_against_the_elements_eV": {"Ga": -2.61, "O": -1.74, "Pd": -0.13, "Cu": -0.13}, "cells": [{"contact_face": "(100)", "contact_strains_percent": [2.0, -2.5], "area_angstrom2": 35.3, "formula": "Cu16Ga32O48Pd20", "electron_barrier_eV": 0.53, "hole_barrier_eV": 3.66, "interface_energy_J_per_m2": 1.92, "k_mesh": [6, 4, 1], "largest_force_eV_per_angstrom": 0.05, "relaxation_settled": true, "thickest_mixed_layer_angstrom": 0.0, "contact_atoms": 36, "contact_atoms_over_3.6_angstrom_from_the_semiconductors": 28, "structure_from_the_learned_potential": {"lattice_angstrom": [[0.0, 5.808, 0.0], [-6.077, 0.0, 0.0], [-1.607, 1.386, 38.443]], "species": ["Pd", "Pd", "Pd", "Pd", "Cu", "Cu", "Cu", "Cu", "Pd", "Pd", "Pd", "Pd", "O", "O", "O", "O", "Ga", "Ga", "Ga", "Ga", "O", "O", "O", "O", "Ga", "Ga", "Ga", "Ga", "O", "O", "O", "O", "O", "O", "O", "O", "Ga", "Ga", "Ga", "Ga", "O", "O", "O", "O", "Ga", "Ga", "Ga", "Ga", "O", "O", "O", "O", "O", "O", "O", "O", "Ga", "Ga", "Ga", "Ga", "O", "O", "O", "O", "Ga", "Ga", "Ga", "Ga", "O", "O", "O", "O", "O", "O", "O", "O", "Ga", "Ga", "Ga", "Ga", "O", "O", "O", "O", "Ga", "Ga", "Ga", "Ga", "O", "O", "O", "O", "Pd", "Pd", "Pd", "Pd", "Cu", "Cu", "Cu", "Cu", "Pd", "Pd", "Pd", "Pd", "Cu", "Cu", "Cu", "Cu", "Pd", "Pd", "Pd", "Pd", "Cu", "Cu", "Cu", "Cu"], "cartesian_positions_angstrom": [[-4.559, 4.416, -16.228], [-1.519, 4.416, -16.228], [-4.559, 1.512, -16.224], [-1.519, 1.512, -16.224], [-3.04, 2.966, -14.756], [-6.077, 2.966, -14.754], [-3.04, 5.864, -14.757], [-6.077, 5.865, -14.755], [-4.557, 1.511, -13.308], [-1.52, 1.511, -13.308], [-4.559, 4.413, -13.303], [-1.522, 4.413, -13.303], [-4.556, 1.66, -11.002], [-1.518, 1.66, -11.002], [-4.557, 4.212, -10.983], [-1.518, 4.212, -10.983], [-3.038, 2.934, -10.782], [-6.077, 2.934, -10.782], [-4.555, 0.036, -10.055], [-1.517, 0.036, -10.056], [-3.036, 0.059, -9.039], [0.002, 0.059, -9.039], [-3.038, 2.909, -8.891], [-6.076, 2.908, -8.891], [-1.519, 2.937, -7.832], [-4.557, 2.937, -7.832], [-3.038, 5.761, -7.045], [0.0, 5.76, -7.046], [-1.519, 4.559, -7.014], [-4.557, 4.56, -7.014], [-4.558, 1.342, -6.904], [-1.518, 1.342, -6.904], [-3.038, 0.153, -5.072], [0.0, 0.153, -5.072], [-3.038, 2.77, -4.931], [0.0, 2.77, -4.931], [-1.519, 1.561, -4.864], [-4.557, 1.561, -4.864], [-3.038, 4.38, -4.054], [0.0, 4.38, -4.054], [-1.519, 4.423, -3.02], [-4.557, 4.423, -3.02], [-1.519, 1.426, -2.931], [-4.557, 1.426, -2.931], [0.0, 1.469, -1.897], [-3.038, 1.469, -1.897], [-1.519, 4.288, -1.087], [-4.557, 4.288, -1.087], [0.0, 3.079, -1.02], [-3.038, 3.079, -1.02], [0.0, 5.69, -0.913], [-3.038, 5.69, -0.913], [-1.519, 4.504, 0.913], [-4.557, 4.504, 0.913], [-1.519, 1.308, 1.02], [-4.557, 1.308, 1.02], [0.0, 0.099, 1.087], [-3.038, 0.099, 1.087], [-1.519, 2.918, 1.897], [-4.557, 2.918, 1.897], [0.0, 2.961, 2.931], [-3.038, 2.961, 2.931], [0.0, 5.772, 3.02], [-3.038, 5.772, 3.02], [-4.557, 0.006, 4.054], [-1.519, 0.006, 4.054], [0.0, 2.826, 4.864], [-3.038, 2.826, 4.864], [-4.557, 1.616, 4.931], [-1.519, 1.616, 4.931], [-4.557, 4.233, 5.071], [-1.519, 4.233, 5.071], [-3.039, 3.045, 6.904], [0.0, 3.045, 6.904], [-3.039, 5.636, 7.015], [-0.002, 5.636, 7.015], [-1.521, 4.435, 7.044], [-4.559, 4.436, 7.044], [-3.04, 1.452, 7.832], [-0.001, 1.452, 7.832], [-4.559, 1.479, 8.89], [-1.521, 1.478, 8.89], [-1.52, 4.324, 9.039], [-4.559, 4.324, 9.039], [-3.04, 4.35, 10.057], [-6.078, 4.35, 10.057], [-1.522, 1.453, 10.782], [-4.56, 1.453, 10.782], [-6.078, 0.174, 10.982], [-3.04, 0.174, 10.982], [-0.003, 2.726, 11.002], [-3.041, 2.726, 11.002], [-3.13, -0.003, 13.301], [-0.091, -0.003, 13.302], [-0.091, 2.896, 13.31], [-3.131, 2.896, 13.31], [-1.607, 4.356, 14.754], [-4.644, 4.356, 14.756], [-1.609, 1.444, 14.756], [-4.646, 1.444, 14.758], [-0.09, 2.901, 16.225], [-3.127, 2.901, 16.226], [-0.091, -0.005, 16.229], [-3.127, -0.005, 16.23], [-1.608, 1.45, 17.731], [-4.648, 1.449, 17.729], [-1.608, 4.35, 17.734], [-4.648, 4.351, 17.732], [-0.089, -0.005, 19.223], [-3.128, -0.005, 19.222], [-0.088, 2.898, 19.223], [-3.129, 2.898, 19.222], [-1.609, 1.448, 20.713], [-4.646, 1.448, 20.715], [-1.609, 4.349, 20.714], [-4.646, 4.35, 20.716]]}, "structure_relaxed_in_r2scan": {"lattice_angstrom": [[0.0, 5.808, 0.0], [-6.077, 0.0, 0.0], [-1.664, 1.384, 38.378]], "species": ["Pd", "Pd", "Pd", "Pd", "Cu", "Cu", "Cu", "Cu", "Pd", "Pd", "Pd", "Pd", "O", "O", "O", "O", "Ga", "Ga", "Ga", "Ga", "O", "O", "O", "O", "Ga", "Ga", "Ga", "Ga", "O", "O", "O", "O", "O", "O", "O", "O", "Ga", "Ga", "Ga", "Ga", "O", "O", "O", "O", "Ga", "Ga", "Ga", "Ga", "O", "O", "O", "O", "O", "O", "O", "O", "Ga", "Ga", "Ga", "Ga", "O", "O", "O", "O", "Ga", "Ga", "Ga", "Ga", "O", "O", "O", "O", "O", "O", "O", "O", "Ga", "Ga", "Ga", "Ga", "O", "O", "O", "O", "Ga", "Ga", "Ga", "Ga", "O", "O", "O", "O", "Pd", "Pd", "Pd", "Pd", "Cu", "Cu", "Cu", "Cu", "Pd", "Pd", "Pd", "Pd", "Cu", "Cu", "Cu", "Cu", "Pd", "Pd", "Pd", "Pd", "Cu", "Cu", "Cu", "Cu"], "cartesian_positions_angstrom": [[-4.567, 4.421, -16.213], [-1.527, 4.421, -16.213], [-4.567, 1.518, -16.209], [-1.528, 1.518, -16.21], [-3.047, 2.972, -14.754], [-6.086, 2.972, -14.752], [-3.047, 5.871, -14.752], [-6.086, 5.872, -14.75], [-4.566, 1.524, -13.299], [-1.529, 1.524, -13.299], [-4.566, 4.418, -13.296], [-1.529, 4.418, -13.296], [-4.557, 1.657, -10.926], [-1.518, 1.657, -10.926], [-4.557, 4.209, -10.908], [-1.518, 4.209, -10.908], [-3.038, 2.932, -10.816], [-6.076, 2.932, -10.816], [-4.557, 0.034, -10.02], [-1.519, 0.034, -10.02], [-3.038, 0.052, -8.986], [0.0, 0.052, -8.986], [-3.038, 2.909, -8.874], [-6.076, 2.909, -8.874], [-1.519, 2.935, -7.845], [-4.557, 2.935, -7.845], [-3.038, 5.75, -7.04], [0.0, 5.749, -7.04], [-1.519, 4.544, -6.964], [-4.557, 4.544, -6.964], [-4.558, 1.341, -6.872], [-1.519, 1.341, -6.872], [-3.038, 0.162, -5.036], [0.0, 0.162, -5.037], [-3.038, 2.77, -4.931], [0.0, 2.77, -4.931], [-1.519, 1.561, -4.864], [-4.557, 1.561, -4.864], [-3.038, 4.38, -4.054], [0.0, 4.38, -4.054], [-1.519, 4.423, -3.02], [-4.557, 4.423, -3.02], [-1.519, 1.426, -2.931], [-4.557, 1.426, -2.931], [0.0, 1.469, -1.897], [-3.038, 1.469, -1.897], [-1.519, 4.288, -1.087], [-4.557, 4.288, -1.087], [0.0, 3.079, -1.02], [-3.038, 3.079, -1.02], [0.0, 5.69, -0.913], [-3.038, 5.69, -0.913], [-1.519, 4.504, 0.913], [-4.557, 4.504, 0.913], [-1.519, 1.308, 1.02], [-4.557, 1.308, 1.02], [0.0, 0.099, 1.087], [-3.038, 0.099, 1.087], [-1.519, 2.918, 1.897], [-4.557, 2.918, 1.897], [0.0, 2.961, 2.931], [-3.038, 2.961, 2.931], [0.0, 5.772, 3.02], [-3.038, 5.772, 3.02], [-4.557, 0.006, 4.054], [-1.519, 0.006, 4.054], [0.0, 2.826, 4.864], [-3.038, 2.826, 4.864], [-4.557, 1.616, 4.931], [-1.519, 1.616, 4.931], [-4.551, 4.225, 5.036], [-1.512, 4.225, 5.036], [-3.023, 3.043, 6.873], [0.015, 3.043, 6.873], [-3.019, 5.648, 6.967], [0.019, 5.648, 6.967], [-1.501, 4.443, 7.042], [-4.539, 4.443, 7.042], [-3.016, 1.449, 7.848], [0.023, 1.449, 7.848], [-4.534, 1.475, 8.878], [-1.496, 1.475, 8.877], [-1.492, 4.331, 8.988], [-4.531, 4.33, 8.988], [-3.011, 4.347, 10.021], [-6.049, 4.347, 10.021], [-1.489, 1.45, 10.82], [-4.527, 1.45, 10.821], [-6.044, 0.171, 10.908], [-3.006, 0.172, 10.908], [0.032, 2.726, 10.932], [-3.006, 2.726, 10.932], [-3.222, 0.006, 13.288], [-0.182, 0.006, 13.288], [-0.18, 2.899, 13.296], [-3.221, 2.898, 13.296], [-1.687, 4.358, 14.746], [-4.725, 4.358, 14.748], [-1.688, 1.449, 14.75], [-4.727, 1.448, 14.751], [-0.162, 2.902, 16.208], [-3.2, 2.902, 16.208], [-0.163, -0.002, 16.211], [-3.199, -0.002, 16.211], [-1.678, 1.451, 17.701], [-4.717, 1.451, 17.699], [-1.678, 4.353, 17.7], [-4.717, 4.354, 17.698], [-0.156, -0.002, 19.189], [-3.195, -0.002, 19.189], [-0.156, 2.902, 19.189], [-3.196, 2.902, 19.189], [-1.674, 1.451, 20.678], [-4.712, 1.45, 20.679], [-1.674, 4.353, 20.677], [-4.712, 4.354, 20.678]]}}], "notes_on_the_results": {"notes": ["the search could add or remove atoms at the chemical potentials given, as if from a reservoir, and the interface energy includes what that gained; had the two crystals been their only source, with pure elements left over, the same cells would give 2.03 J/m², or less if those elements reacted in turn", "the valence edge is the highest level on the k-mesh, without spin–orbit coupling, so the gap and the hole barrier may be a little over this method's converged values"]}, "run_times": ["structure search with the learned potential PET-MAD (116 atoms): 1,119 s on 16 vCPUs (AMD EPYC).", "r²SCAN relaxation (116 atoms): 190 s on 16 vCPUs (Intel Xeon).", "r²SCAN single point (116 atoms): 627 s on 16 vCPUs (Intel Xeon)."]}